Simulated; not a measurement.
{"formula": "Na3Bi2ScO6", "space_group": "C2/m", "property": "refractive index and optical absorption", "method": {"name": "r²SCAN by independent particles, moved to HSE06's gap, without excitons, local fields, phonons or spin–orbit coupling", "program": "dft", "known_error": "In our tests on 54 crystals with direct gaps over 1.2 eV, it missed the refractive index measured below the gap by 3% on average, while Abbe numbers were about a quarter too high, and absorption near the edge was often only half the measured."}, "notes": ["If p, d or f levels of Bi form a band edge, spin–orbit coupling mixes them, which can brighten a weak or forbidden transition, though not one that parity forbids, and can shrink the spread between polarisations.", "The onsets share the error of HSE06's gap. In our tests on 56 compounds of Tl, Pb or Bi, HSE06 without spin–orbit coupling missed the measured gap by 0.5 eV on average, and was usually too wide.", "Coordinates of k are in the reciprocal axes of the conventional cell.", "The remaining notes are on the crystal's structure and ground state.", "With spin–orbit coupling a gap in r²SCAN is usually too narrow, so it needn't be nearer the real one than the gap without."], "caution": "Some of these results are doubtful; see the notes after them.", "structure": {"cell": {"a": 5.898, "b": 10.259, "c": 5.852, "beta": 109.51}, "sites": [["Na", "2a", 0, 0, 0], ["Na", "4g", 0, 0.341, 0], ["Bi", "4h", 0, 0.167, 0.5], ["Sc", "2d", 0, 0.5, 0.5], ["O", "4i", 0.2663, 0, 0.7151], ["O", "8j", 0.225, 0.3486, 0.7211]], "relaxed_in": "r²SCAN", "starting_structure": "a calculated one from the Alexandria database"}, "values": {"refractive_index_at_long_wavelengths": 2.19, "electronic_permittivity": 4.81, "refractive_index_at_589_nm": 2.29, "refractive_index_at_589_nm_by_polarisation": {"perpendicular to the ab plane": 2.15, "along b": 2.36, "along a": 2.36}, "birefringence_at_long_wavelengths": 0.19, "birefringence_at_589_nm": 0.208, "abbe_number": null, "onset_of_direct_absorption_at_1_per_μm_eV": 3.5, "onset_above_band_gap_eV": 0.78, "onset_of_direct_absorption_at_10_per_μm_eV": 3.7, "direct_absorption_at_589_nm_per_μm": 0, "efficiency_of_an_ideal_solar_cell_0.5_μm_thick_by_direct_absorption_percent": 1.4}, "ground_state": {"method": "r²SCAN", "program": "dft", "energy_above_hull_meV_per_atom": 89, "magnetic_order": "none"}, "notes_on_the_results": {"notes": ["Every transition is moved up by 0.57 eV, which makes the least direct gap 2.72 eV, as in HSE06. That is also its band gap.", "The transition across r²SCAN's least direct gap, at the zone-boundary point k = (0, 0, 0.5), is forbidden or nearly so: its Kane energy 2|p|²/m is under 0.01 eV. The first transition at that point whose mean Kane energy is 1 eV or more lies 2.07 eV higher.", "Direct absorption that is under 1 per μm, but can still matter in a thick piece, begins at the least direct gap of 2.72 eV.", "Some polarisation reaches 1 per μm at 3.46 eV, and at 3.57 eV all of them do, a spread of 0.11 eV. The first polarisation lies nearly perpendicular to the ab plane and the last nearly perpendicular to the bc plane, 85° apart.", "Up to 10 eV, the mean ε₂, smoothed by 0.1 eV, has peaks of 6.9 at 5.4 eV, 7.3 at 6.2 eV and 4.4 at 9.3 eV.", "The mean index rises by 0.0842 from 656 to 486 nm, for an Abbe number of 15.4, which doesn't count, since the crystal absorbs at or near those wavelengths.", "Sunlight (AM1.5G) offers 3.8 mA/cm² above the band gap of 2.72 eV, of which a film 500 nm thick on a mirror, with no reflection at its front, absorbs 0.7. With only the radiative loss of a perfect absorber with that gap, a film's efficiency would be 1.4%.", "Spin–orbit coupling, which is left out, narrows the least direct gap by 0.33 eV, and may move the onsets by as much. A solar cell's efficiency could be far from this one.", "The remaining notes are on the crystal's structure and ground state.", "Without spin–orbit coupling, a wide gap in r²SCAN of an oxide of Bi is typically within about 10% of the measured edge of absorption."]}, "run_times": {"this_property": ["HSE06 single point (12 atoms, 4×4×4 k-mesh): 15 s on 16 vCPUs (Intel Xeon).", "r²SCAN single point with independent-particle optics (12 atoms, 96 k-points, 24-point k-mesh for the optics, 94 bands, k·p interpolation between the k-points): 45 s on 4 vCPUs (Intel Xeon).", "r²SCAN single point with independent-particle optics (12 atoms, 96 k-points, 1 k-point for the optics, 23 empty bands): 14 s on 4 vCPUs (Intel Xeon).", "Together these used 7.9 vCPU-minutes."]}}